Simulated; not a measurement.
{"formula": "Lu2SiO5", "space_group": "C2/c", "property": "relaxed structure and formation energy", "method": {"name": "r²SCAN", "program": "dft", "known_error": "On oxides and halides in our tests, it missed measured formation enthalpies by 0.07 eV per atom and volumes by 1% on average. Its competing phases and elements may have used any of our builds. Put on one zero, their energies agreed within 0.13 meV per atom in nine of ten, but about one magnetic run in fifty ended in another state."}, "notes": ["A learned potential took the relaxation's first steps, and DFT finished it. No distortion of lower symmetry was looked for, except any that an order of spins or orbitals brings, so the crystal may be unstable against one.", "The hull is built from a list of measured and predicted phases of these elements, in the same method. Most of those were relaxed by a learned potential and then loosely by DFT, which in a few left the potential's cell as it was.", "A label such as Lu1 counts that element's sites, in the structure's order.", "The formation energy is relative to hcp Lu (ferromagnetic in r²SCAN, unlike the real metal; the moments lower that metal by about 25 meV per Lu atom), diamond Si and O₂ molecules.", "The gap in r²SCAN is typically 20 to 30% too narrow, by our tests."], "structure": {"cell": {"a": 14.256, "b": 6.641, "c": 10.225, "beta": 122.16}, "sites": [["Lu", "8f", 0.0371, 0.2438, 0.4675], ["Lu", "8f", 0.1408, 0.1225, 0.8371], ["Si", "8f", 0.1823, 0.4076, 0.3067], ["O", "8f", 0.0177, 0.0969, 0.8976], ["O", "8f", 0.0889, 0.4918, 0.1367], ["O", "8f", 0.1203, 0.2108, 0.325], ["O", "8f", 0.2018, 0.1502, 0.6769], ["O", "8f", 0.202, 0.4281, 0.9367]], "relaxed_in": "r²SCAN", "before_relaxation": {"source": "a measured one from the Crystallography Open Database", "space_group": "C2/c", "cell": {"a": 14.264, "b": 6.646, "c": 10.255, "beta": 122.18}, "sites": [["Lu", "8f", 0.0374, 0.2439, 0.467], ["Lu", "8f", 0.1409, 0.1226, 0.8364], ["Si", "8f", 0.1822, 0.4083, 0.307], ["O", "8f", 0.0178, 0.0968, 0.8973], ["O", "8f", 0.0885, 0.4949, 0.1379], ["O", "8f", 0.1206, 0.2109, 0.3244], ["O", "8f", 0.2015, 0.1487, 0.6753], ["O", "8f", 0.202, 0.4287, 0.9376]]}}, "values": {"formation_energy_eV_per_atom": -3.62, "energy_above_hull_meV_per_atom": 0, "cohesive_energy_eV_per_atom": 7.06, "band_gap_eV": 5.02, "gap_is_direct": true, "least_direct_gap_eV": 5.02, "density_g_per_cm3": 7.42, "volume_Å3_per_atom": 12.8, "magnetic_order": "none", "dimensions_of_bonding": 3, "is_polar": false, "nearest_neighbours_Å": {"Si–O": 1.62, "Lu–O": 2.15}, "neighbours": {"Lu1": "7 O at 2.15 to 2.62 Å [1 more O at 3.34 Å]", "Lu2": "6 O (1 at 2.16, 4 at 2.23 and 1 at 2.26 Å)", "Si": "4 O (2 at 1.62, 1 at 1.63 and 1 at 1.64 Å) [SiO₄ tetrahedron, angles 102 to 114°]", "O1": "4 Lu at 2.15 to 2.34 Å", "O2, O4 and O5": "1 Si at 1.62 to 1.63 Å and 2 Lu at 2.23 to 2.29 Å", "O3": "1 Si at 1.64 Å and 3 Lu (1 at 2.23, 1 at 2.33 and 1 at 2.62 Å)"}, "shortest_distances_of_other_pairs_Å": {"Lu–Si": 3.08, "Lu–Lu": 3.34, "Si–Si": 3.95}, "lowest_mixture_of_other_formulas": [{"formula": "Lu6Si4O17", "space_group": "P2/c", "share_of_atoms": 0.844, "formation_energy_eV_per_atom": -3.563, "structure_is_by_analogy": true}, {"formula": "Lu2O3", "space_group": "Ia-3", "share_of_atoms": 0.156, "formation_energy_eV_per_atom": -3.86, "structure_is_from": "the Materials Project"}], "energy_above_that_mixture_meV_per_atom": -10}, "measured": ["Measured at an unlisted temperature: a = 14.264 Å, b = 6.646 Å, c = 10.255 Å and β = 122.18° (Journal of Applied Crystallography, 2009; COD 2300211). The relaxed volume is 0.4% smaller. In the measured cell, the relaxed fractional coordinates put every atom within 0.03 Å of its measured place.", "Measured: density 7.4 g/cm³.", "Measured: density 7.4 g/cm³ (Ce-activated scintillator).", "Measured: density 7.4 g/cm³ (298 K, Ce-activated).", "Measured: optical gap 6.6 eV (8 K).", "Measured: volume 12.84 Å³/atom (293 K, diffraction).", "Measured: volume 12.86 Å³/atom (293 K, diffraction)."], "notes_on_the_results": {"notes": ["Through its 7 O, Lu1 shares edges with 6 Lu and 1 Si, and corners with 1 Lu and 3 Si. Through its 6 O, Lu2 shares edges with 5 Lu, and corners with 1 Lu (Lu–O–Lu 141°) and 4 Si. Through its 4 O, Si shares an edge with 1 Lu, and corners with 7 Lu.", "An estimate puts this formula's other structure higher. It rests on a stored DFT result in the DFT code's r²SCAN. The nearest is in space group P2_1/c, and is estimated to lie about 20 meV per atom higher.", "The relaxed crystal is itself among the listed phases, one from the Materials Project, and the Materials Project or the COD lists a sample in its space group.", "No moments survive from a start with parallel spins.", "The band gap is direct, at Γ."]}, "run_times": {"relaxation_and_ground_state": ["The learned potential PET-MAD, first guess at the structure, which DFT may not use (32 atoms): 16 s on 4 vCPUs (Intel Xeon).", "r²SCAN single point, 2 runs (32 atoms): 33 s (108 k-points) and 40 s (30 k-points, spin-polarised) on 4 vCPUs.", "r²SCAN relaxation (32 atoms, 30 k-points, 6 steps): 79 s on 4 vCPUs (AMD EPYC 7R32).", "r²SCAN single point with band energies, 2 runs (32 atoms, 30 k-points): 23 s (bands at 5 k-points) and 61 s (bands at 64 k-points) on 4 vCPUs (Intel Xeon 6975P-C).", "Together these used 17 vCPU-minutes."]}}